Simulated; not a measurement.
{"formula": "Sc2MgZr", "space_group": "P4mm", "property": "Bader charges", "method": {"name": "r²SCAN, with Bader's analysis of the density", "program": "our DFT code", "known_error": "In our tests on over 100 crystals, our DFT code's and VASP's mean charges of an element differed by 0.01 e in the median, and by about 0.3 e at most, in perchlorates, where our DFT code's match a calculation with all the electrons."}, "notes": ["Sites are numbered by element in the order of the structure's list, and are given only where an element's atoms differ by 0.05 e or more.", "A Bader charge is not an oxidation state: in a salt it's usually smaller, and in an alloy it also counts how the atoms share the space.", "Our own script averages the atoms' charges, and gives any maximum of the density on a bond between two like atoms of a non-metal or metalloid to those atoms.", "Electrons between the atoms, as in an electride, count as an atom's unless the density has a maximum there.", "The remaining notes are on the crystal's structure and ground state.", "r²SCAN can give a metal moments that are too large, or that the real one lacks, and can choose the wrong order."], "structure": {"cell": {"a": 3.284, "c": 8.82}, "sites": [["Sc", "1a", 0, 0, 0], ["Sc", "1b", 0.5, 0.5, 0.26], ["Mg", "1a", 0, 0, 0.5113], ["Zr", "1b", 0.5, 0.5, 0.7598]], "relaxed_in": "r²SCAN", "starting_structure": "a calculated one from the Alexandria database"}, "values": {"mean_charges_e": {"Sc": 0.58, "Mg": 0.19, "Zr": -1.35}, "charges_of_unlike_sites_e": {"Sc1": 0.91, "Sc2": 0.24}, "mean_basin_volumes_Å3": {"Sc": 19.8, "Mg": 18.8, "Zr": 36.8}}, "ground_state": {"method": "r²SCAN", "program": "our DFT code", "energy_above_hull_meV_per_atom": 51, "magnetic_order": "antiferromagnetic"}, "notes_on_the_results": {"notes": ["The remaining notes are on the crystal's structure and ground state.", "The crystal lies 51 meV per atom above another structure of this formula, one from OQMD in space group P4/mmm."]}, "run_times": {"this_property": ["Our DFT code, r²SCAN single point with Bader charges (8 atoms, 1,156 k-points, spin-polarised): 36 s on 16 vCPUs (AMD EPYC)."]}}